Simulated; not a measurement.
{"formula": "Cu2AsO4", "space_group": "I4_1/amd", "property": "magnetic moments under pressure", "method": {"name": "r²SCAN, from cells of slightly less and more volume with the shape and atoms relaxed, at 0 K", "program": "dft", "known_error": "In our tests of r²SCAN on three strongly magnetic metals, the net moment's fall with pressure was within 12% of the measured one in two of them, but three times too small in YFe₂, and in 29 crystals whose d ln m/d ln V was 1 or more, another meta-GGA found no magnetic order in half, and typically differed by a factor of two in the rest."}, "notes": ["The remaining notes are on the crystal's structure and ground state.", "r²SCAN binds monovalent Cu in oxides too weakly against divalent Cu and the metal, by about 0.1 eV for each Cu atom in our test against measurement. So it makes Cu₂O unstable against CuO and Cu, though the real one is stable.", "Without a U, r²SCAN can turn an insulating oxide or halide with moments into a metal.", "r²SCAN can give a metal moments that are too large, or that the real one lacks, and can choose the wrong order."], "caution": "The crystal's structure or ground state is in some doubt; see the notes after the results.", "values": {"log_moment_slope_with_log_volume": 0.15, "hydrostatic_bulk_modulus_GPa": 34.7}, "structure": {"origin_choice": 2, "cell": {"a": 5.622, "c": 10.04}, "sites": [["Cu", "8c", 0, 0, 0], ["As", "4b", 0, 0.25, 0.375], ["O", "16h", 0, 0.0011, 0.7214]], "relaxed_in": "r²SCAN", "starting_structure": "a calculated one from the Open Quantum Materials Database"}, "ground_state": {"method": "r²SCAN", "program": "dft", "energy_above_hull_meV_per_atom": 50, "magnetic_order": "ferromagnetic", "kind_of_order_is_decided_in_this_method": false}, "notes_on_the_results": {"notes": ["With 2% less and more volume (steps of 0.02 in ln V), and the shape and atoms relaxed, in the same magnetic order, the pressure changes by +0.79 and −0.59 GPa, which is a bulk modulus of 34.7 GPa. Each 1% of volume changes a by −0.11% and c by 1.21%.", "The integral of the spin density's size, which is 0.16 μB per atom, changes by −0.31% when squeezed and by +0.28% when stretched, so d ln m/d ln V is 0.15. The net moment doesn't change.", "The remaining notes are on the crystal's structure and ground state.", "Another structure of this formula, one built by analogy with a form of Cu₂PO₄, in space group P-1, lies 13 meV per atom below the crystal.", "The magnetic order is undecided, since the lowest states are too close to rank with confidence."]}, "run_times": {"this_property": ["r²SCAN relaxation in a fixed cell, 5 runs (14 atoms, 600 k-points, spin-polarised): from 15 s (1 step) to 41 s (3 steps) on 16 vCPUs (Intel Xeon), summing to 2.5 min."]}}